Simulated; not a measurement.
{"formula": "Ta4Nb3Pt", "space_group": "P4/mmm", "property": "orbital make-up of the electronic states", "method": {"name": "r²SCAN, with Löwdin's projections of the states", "program": "our DFT code", "known_error": "In our tests on 61 crystals, our DFT code and VASP agreed within 0.05 eV on a centre and 1 point on a share nine times in ten, but another choice of orbitals often changes a share by 10 to 60% of itself, and typically moves a centre by 0.1 eV, or by 0.3 for an early metal's d and 0.7 for a metal's p."}, "notes": ["Our DFT code projects the states on free atoms' orbitals, made orthogonal by Löwdin's method, and our own script averages over energy, so counts and shares are approximate.", "A shell's centre is the mean energy of the middle 80% of its filled states, over all its element's atoms, and its marks are the means around their 10% and 90% points. Its count includes its share of the bonds, so a formally empty shell has one too.", "Energies are from the Fermi level, and states are counted down to −12 eV, or −17 for Ta 5d and Nb 4d. A shell may have gaps between its marks, so its centre is a mean and needn't be a level. Weight in a distant band can pull a mark far out, and the centre too.", "Densities of states are of both spins, and are converged to about 5%, except beside narrow peaks and in dips. Those at the Fermi level are averaged over about 0.1 eV, so beside a steep edge they take in its tail.", "The rest of the states lies in shells that aren't named, such as most elements' outer s, or in no orbital, as between the atoms. Most metals' empty p shells aren't projected on, so their neighbours' counts and shares take in part of that weight.", "These states are calculated without spin–orbit coupling, which would split Pt 5d and Ta 5d."], "values": {"filled_shells": {"Ta 5d": {"electrons_per_atom": 3.9, "centre_eV": -2.02, "lower_mark_eV": -4.5, "upper_mark_eV": -0.5}, "Nb 4d": {"electrons_per_atom": 4.4, "centre_eV": -1.87, "lower_mark_eV": -3.9, "upper_mark_eV": -0.5}, "Pt 5d": {"electrons_per_atom": 8.8, "centre_eV": -4.36, "lower_mark_eV": -5.3, "upper_mark_eV": -2.1}}, "states_at_the_fermi_level_per_eV_per_atom": 0.62, "mean_states_per_eV_per_atom_in_ranges_from_the_fermi_level": {"−1.5 to 0 eV": 1.21, "−0.3 to 0 eV": 0.78, "0 to 0.3 eV": 0.58, "0 to 1.5 eV": 0.67}, "shares_at_the_fermi_level_percent": {"Ta 5d": 41, "Nb 4d": 37, "Pt 5d": 4, "the rest": 18}, "states_at_the_fermi_level_per_eV_per_atom_of_its_element": {"Ta 5d": 0.51, "Nb 4d": 0.61, "Pt 5d": 0.18}}, "structure": {"cell": {"a": 6.498, "c": 3.323}, "sites": [["Ta", "4j", 0.249, 0.249, 0], ["Nb", "1b", 0, 0, 0.5], ["Nb", "2e", 0, 0.5, 0.5], ["Pt", "1d", 0.5, 0.5, 0.5]], "relaxed_in": "r²SCAN", "starting_structure": "a calculated one from the Alexandria database"}, "ground_state": {"method": "r²SCAN", "program": "our DFT code", "energy_above_hull_meV_per_atom": 6, "magnetic_order": "none"}, "notes_on_the_results": {"notes": ["Within 1.5 eV of the Fermi level the density of states, per eV and atom and averaged over about 0.1 eV, is highest (1.70) at −1.45 eV. It stays above half of that from −1.83 to −0.23 eV, which reaches beyond those 1.5 eV. Within 1.5 eV of the Fermi level it is lowest (0.51) at +1.15 eV."]}, "run_times": {"this_property": ["Our DFT code, r²SCAN single point with density of states (8 atoms, 396 k-points, 2,000-point k-mesh for the density of states): 12 s on 16 vCPUs (AMD EPYC)."]}}